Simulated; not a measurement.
{"formula": "Nb6Co16Si7", "space_group": "Fm-3m", "property": "surface energy and work function", "of": {"face": "(1 1 0)", "terminations": ["2 Co, with 2 Nb at 0.37 Å beneath it as cut", "Nb2Co8Si3, with 2 Co at 1.25 Å beneath it as cut"]}, "method": {"name": "r²SCAN on a slab", "program": "dft", "known_error": "In our r²SCAN tests on four faces of Fe and Ni, work functions were 0.25 to 1.0 eV too low, and Fe's mean surface energy matched measurement; other magnets' are untested."}, "notes": ["The surface stress is rough: in our test on one face of a metal, it went from 0.8 to 1.9 N/m with the mesh and the thickness.", "The moments are sizes, for each element's outermost atoms, however deep those lie. Each is within a sphere whose radius is about 0.4 of its atom's shortest bond, so a change in that bond at the face changes the value by that alone.", "The cut breaks 20.4 Co–Co (2.49 to 2.65 Å), 15.9 Co–Si (2.28 to 2.46 Å), 13.6 Nb–Co (2.72 to 2.73 Å), 9.1 Nb–Si (2.84 Å) and 6.8 Nb–Nb (3.23 Å) bonds per nm², for the two new faces together.", "The slab's two sides differ, so its energy and stress are their means, and any pair of numbers is in the order of the terminations.", "The slab is bare and stoichiometric. A learned potential (PET-OMat) chose its cut and starting positions, from which r²SCAN relaxed it, with its middle held. A reconstruction may have been missed, and no other thickness was tried.", "The remaining notes are on the crystal's structure and ground state.", "r²SCAN can give a metal moments that are too large, or that the real one lacks, and can choose the wrong order."], "caution": "Some of these results are doubtful; see the notes after them.", "structure": {"cell": {"a": 11.165}, "sites": [["Nb", "24e", 0.2952, 0, 0], ["Co", "32f", 0.1185, 0.1185, 0.1185], ["Co", "32f", 0.3289, 0.3289, 0.3289], ["Si", "4a", 0, 0, 0], ["Si", "24d", 0, 0.25, 0.25]], "relaxed_in": "r²SCAN", "starting_structure": "a calculated one from the Materials Project", "slab": {"atoms": 87, "thickness_A": 11.8, "surface_cell": {"a": 7.89, "b": 11.16, "gamma": 90.0}}}, "values": {"mean_surface_energy_J_per_m2": 2.56, "work_function_eV": [4.45, 4.55], "mean_tensile_surface_stress_averaged_over_directions_N_per_m": 2.2, "outer_atoms_move_out_from_slab_middle_A": [{"Co": -0.11}, {"Nb": -0.23, "Co": -0.03, "Si": {"least": -0.09, "greatest": 0.05}}], "moment_within_spheres_of_topmost_atoms_μB": [{"Co": 1.51}, {"Co": 1.46}], "their_moment_within_spheres_in_the_crystal_μB": [{"Co": 1.23}, {"Co": 1.08}]}, "ground_state": {"method": "r²SCAN", "program": "dft", "energy_above_hull_meV_per_atom": 0, "magnetic_order": "antiferromagnetic"}, "notes_on_the_results": {"notes": ["The slab was started in the crystal's magnetic order, and no other was tried, but the spins of some Co atoms near a face turned over."]}, "run_times": {"this_property": ["The learned potential PET-OMat, first guess at the structure, which DFT may not use (29 atoms): 9 s on 4 vCPUs (AMD EPYC).", "The learned potential PET-OMat, screening and relaxations of candidate slabs, 3 runs (at most 96 atoms): from 43 s (1 face) to 1.8 min (3 faces) on 16 vCPUs, summing to 4.0 min.", "r²SCAN relaxation in a fixed cell, 6 runs (spin-polarised, cell with vacuum): from 3.2 min (58 atoms, 25 k-points, 6 steps) to 19 min (87 atoms, 20 k-points, 8 steps) on 16 vCPUs (AMD EPYC), summing to 39 min.", "r²SCAN single point, 9 runs (spin-polarised): from 2.1 min (58 atoms, 49 k-points, cell with vacuum) to 6.3 min (87 atoms, 35 k-points, cell with vacuum) on 16 vCPUs (AMD EPYC), summing to 35 min.", "Together these used 21 vCPU-hours.", "These runs were for 6 cuts of its faces together."]}}